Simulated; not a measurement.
{"step": "the O vacancy + H₂ → 2 H on its cations", "site": "a vacancy of O", "place": "0.6 Å into the amorphous In₃GaZn₂O₈ from interface 2, amorphous In₃GaZn₂O₈ over amorphous Al₂O₃", "stack": "amorphous Al₂O₃ on amorphous In₃GaZn₂O₈", "series": ["the reactions of one O vacancy (at O135, a vacancy of O) in a stack of amorphous Al₂O₃ on amorphous In₃GaZn₂O₈, by the reagent", "the step the O vacancy + H₂ → 2 H on its cations, at the O vacancy of amorphous In₃GaZn₂O₈ in a stack of amorphous Al₂O₃ on amorphous In₃GaZn₂O₈, by its depth at interface 2, amorphous In₃GaZn₂O₈ over amorphous Al₂O₃", "the O vacancy + H₂ → 2 H on its cations, at the vacancy that O135 leaves in a stack of amorphous Al₂O₃ on amorphous InGa₃Zn₂O₈, and in stacks made from the same glass, by the channel's share of In among In and Ga"], "model": "The clean cell has 270 atoms and is 11.0 × 11.0 Å in the plane. It repeats 15 Å of amorphous In₃GaZn₂O₈ and 12 Å of amorphous Al₂O₃, with no vacuum. The periodic stack has 15 Å of amorphous In₃GaZn₂O₈ and 12 Å of amorphous Al₂O₃, with two abrupt interfaces and no hydrogen. Both glasses were melted and quenched together, with walls to keep their cations from mixing, on the learned potential NEP89, and then annealed on the learned potential PET-MAD, while a restraint kept the layers from polarising along the normal. This one was chosen from 8 that r²SCAN relaxed, by their energies, gaps, built-in fields and odd coordinations. It was quenched as InGaZnO₄, and In then replaced half of the Ga, evenly in depth and on the sites with more neighbours. r²SCAN aged it by keeping whichever of 882 local disturbances lowered it, and relaxed its atoms and its period at a fixed area. The glass rearranged on that replacement, with atoms moving by up to 2.1 Å, so a site may have other neighbours than in the InGaZnO₄ stack. It is one model of many possible local structures.", "method": "Plane-wave PAW DFT in our DFT code, with waves that fade out about a cutoff of 510 eV and end at 561, the one k-point (¼, ¼, ¼) and 0.01 eV of Gaussian smearing. A model of springs sketched routes for this step, with its possible partners and the sides from which they meet. A learned potential followed those, and proposed 2 routes. The meta-GGA r²SCAN took a single point at each one's top, and relaxed the ends of each, with all atoms free in a fixed lattice. It ran a climbing-image nudged elastic band of five inner images on 1 of them. The screened hybrid HSE06 then relaxed that route's ends and band again. The values in the double range-separated hybrid HISS are single points on HSE06's structures. The values in r²SCAN+rVV10 and the GGA RPBE are single points on r²SCAN's structures. The periodic images of each stage's fitted dipole are removed by this study's own model of layered dielectrics. Every functional's start, top and end were solved with a search for lower electronic states. This is one step at one site of one model, and another mechanism can be lower. The energies have no vibrations, tunnelling or temperature.", "known_errors": "Against 10 measured activation energies of H₂'s reaction with dangling bonds and of the H's loss, with zero-point terms, HSE06 was 0.35 eV off on average (16% of their size). That missed our marks, but beat predicting no change between like cases. The others' mean misses were: HISS 0.36 eV (17%), r²SCAN 0.39 eV (18%). At the Si and Ge of a channel, its barriers counted from H₂ in the gas were on average 0.33 eV too low (21%), and its energies to free an H atom 0.48 eV too high (18%). Some of the measured barriers count from H₂ dissolved in the oxide, which could move that first error by 0.1 eV (6%) either way. Those are all in Si, SiGe, SiC or SiO₂, and no other material's, passivant's or step's energy was checked. In 162 cases drawn at random, a wider search from another seed found a top over 0.1 eV lower in r²SCAN for 11, by up to 1.05 eV (65% of its barrier). In 124 cases, VASP's r²SCAN barrier on the same structures differed by 0.01 eV on average (0.9%). A site alone was relaxed once from the clean stack's structure, with no search for lower forms. ", "notes": ["In HSE06 the program warned that an end may lie above its minimum, which would make the barrier from it too low.", "In HSE06 the path dips at least 0.15 eV under its end on that side of the top, so the barrier from that dip is higher.", "In r²SCAN the path passes a well of at least 0.31 eV, so it is more than one step, and only one of its tops was climbed.", "In r²SCAN another route's end, with the products placed otherwise, lies 0.56 eV under this one's, so the barrier from there is that much higher.", "The two paths differ in whether In26–O198, In35–O65, O89–Al143, Ga16–O198 and Zn49–O88 change, so some of the functionals' spread may come from that.", "In r²SCAN and RPBE the top is lower with more unpaired spins than the path had, and has that state's energy, without a relaxation of its own.", "In r²SCAN+rVV10 the top has an electron in the stack's own bands, or on atoms further from the site. Its energy then may depend on this thin cell, so no barrier or reaction energy uses it."], "conventions": "The reaction energy is the end's less the start's. Each is this route's own local minimum, with the reactants or the products side by side, and their lowest form can lie well under it. Atoms keep their numbers in the clean stack, but for added ones and the site's own H, which follow those, and z runs across the layers. Each near atom is given in one periodic image, so a bond may cross the cell's edge. An IAO charge is an atom's charge in our DFT code's intrinsic atomic orbitals.", "bonds_in_HSE06": {"broken": ["In26–O198", "In32–Al181", "In35–O65", "Zn46–O136", "O89–Al143", "H271–H272"], "formed": ["Ga5–H271", "Ga16–O198", "In32–H271", "Zn46–O77", "Zn46–O128", "Zn49–O88", "Al181–H272"]}, "barrier_eV": {"HSE06": 0.61, "HISS": 0.69, "r²SCAN": 0.45, "RPBE": 0.52}, "reverse_barrier_eV": {"HSE06": 1.07, "HISS": 1.28, "r²SCAN": 0.91, "RPBE": 0.78}, "reaction_energy_eV": {"HSE06": -0.46, "HISS": -0.59, "r²SCAN": -0.46, "r²SCAN+rVV10": -0.45, "RPBE": -0.25}, "eV over the neutral site alone and H₂ in the gas": {"start": {"HSE06": 0.62, "HISS": 0.58, "r²SCAN": 0.53, "r²SCAN+rVV10": 0.4, "RPBE": 0.91}, "top": {"HSE06": 1.23, "HISS": 1.26, "r²SCAN": 0.98, "RPBE": 1.43}, "end": {"HSE06": 0.16, "HISS": -0.01, "r²SCAN": 0.07, "r²SCAN+rVV10": -0.04, "RPBE": 0.66}}, "agreement_of_the_functionals": {"spread_of_the_barrier": "0.24 eV, or 39% of HSE06's barrier", "all_give_the_reaction_energy_one_sign": true}, "paths": {"HSE06": {"distance_along_it_angstrom": [0.0, 1.37, 3.19, 4.49, 5.81, 7.09, 8.4], "uncorrected_energy_eV": [0.0, 0.16, 0.61, -0.5, -0.61, -0.5, -0.46], "lengths_angstrom": {"Ga5–H271": [3.28, 3.03, 2.8, 2.65, 2.81, 2.48, 1.86], "Ga16–O198": [2.98, 2.92, 2.96, 2.93, 2.56, 2.22, 2.22], "In26–O198": [2.42, 2.53, 2.46, 2.45, 2.87, 3.26, 3.32], "In32–Al181": [2.9, 2.99, 3.65, 3.65, 3.56, 3.65, 3.76], "In32–H271": [3.22, 2.92, 2.22, 1.83, 1.87, 1.85, 1.85], "In35–O65": [2.47, 2.67, 2.84, 2.78, 2.58, 2.79, 2.81], "Zn46–O77": [2.7, 2.19, 2.15, 2.19, 2.21, 2.21, 2.2], "Zn46–O128": [3.18, 2.38, 2.17, 2.2, 2.17, 2.15, 2.16], "Zn46–O136": [2.19, 2.88, 3.03, 2.97, 2.97, 2.95, 2.97], "Zn49–O88": [2.38, 2.31, 2.23, 2.21, 2.12, 2.08, 2.05], "O89–Al143": [2.22, 2.45, 2.58, 2.66, 2.67, 2.73, 2.54], "Al181–H272": [2.86, 2.42, 1.74, 1.67, 1.73, 1.65, 1.58], "H271–H272": [0.74, 0.75, 0.89, 2.17, 2.12, 2.18, 2.17]}}, "r²SCAN": {"distance_along_it_angstrom": [0.0, 1.02, 2.25, 3.68, 4.83, 6.08, 7.41], "uncorrected_energy_eV": [0.0, 0.04, 0.42, 0.11, 0.48, -0.4, -0.46], "lengths_angstrom": {"Ga5–H271": [3.63, 3.29, 2.97, 2.83, 2.82, 2.03, 1.72], "In32–Al181": [2.92, 2.96, 3.49, 4.13, 3.83, 3.79, 3.68], "In32–H271": [3.17, 3.25, 3.09, 2.9, 2.14, 1.83, 1.94], "Zn46–O77": [2.62, 2.21, 2.17, 2.13, 2.16, 2.19, 2.21], "Zn46–O128": [3.13, 2.47, 2.2, 2.16, 2.16, 2.17, 2.2], "Zn46–O136": [2.23, 2.81, 2.99, 3.06, 3.02, 2.97, 2.95], "Al181–H272": [3.03, 2.74, 2.08, 1.96, 1.72, 1.61, 1.59], "H271–H272": [0.74, 0.75, 0.76, 0.77, 0.91, 2.16, 2.16]}}}, "hydrogen's_vibrations_in_r²SCAN": {"moving_atoms_with_all_others_held": ["H271", "H272"], "harmonic_modes_per_cm": {"start": ["61i", 393, 436, 564, 649, 4317], "top": ["99i", 457, 812, 930, 1347, 1830], "end": [517, 627, 880, 1189, 1354, 1829], "H₂ in the gas": [4437]}, "zero_point_energy_to_add_eV": {"barrier": {"H": -0.061, "D": -0.043}, "top_over_H₂_in_the_gas": {"H": 0.06, "D": 0.04}, "reverse_barrier": {"H": -0.063, "D": -0.045}, "reaction_energy": {"H": 0.002, "D": 0.002}}}, "rates": {"about": "Estimates as (kT/h) exp(−barrier/kT), with any zero-point term above, and with no entropy or tunnelling. They are for atoms that already lie as at that end, so the supply of a reactant isn't in them. A barrier under 0.15 eV has none, nor has a path with no top between its ends, or an end that is held or that lies over a dip. The isotope ratio is from the harmonic partition functions of the modes above. An error of 0.1 eV is a factor of 18 at 125 °C, and of 6 at 400 °C.", "forward at 125 °C": {"log10_per_second": {"HSE06": 6.0, "HISS": 5.0, "r²SCAN": 8.0, "RPBE": 7.1}, "spread_in_decades": 3.0, "rate_over_that_with_D_for_every_moving_H": 3.1}, "forward at 400 °C": {"log10_per_second": {"HSE06": 9.0, "HISS": 8.4, "r²SCAN": 10.2, "RPBE": 9.7}, "spread_in_decades": 1.8, "rate_over_that_with_D_for_every_moving_H": 2.4}, "reverse at 125 °C": {"log10_per_second": {"r²SCAN": 2.2, "RPBE": 3.8}, "spread_in_decades": 1.6, "rate_over_that_with_D_for_every_moving_H": 1.8}, "reverse at 400 °C": {"log10_per_second": {"r²SCAN": 6.8, "RPBE": 7.8}, "spread_in_decades": 1.0, "rate_over_that_with_D_for_every_moving_H": 1.6}}, "electrons_in_HSE06": {"gap of amorphous In₃GaZn₂O₈, eV": 2.26, "start": {"iao_charges": {"H271": 0.02, "H272": 0.02, "Al181": 0.99, "Ga5": 1.03, "In32": 0.79}, "localised orbitals over the valence edge of amorphous In₃GaZn₂O₈": [{"eV": 1.26, "spin": "both", "filling": 1.0, "largest_shares": {"In32": 0.26, "Al181": 0.21, "O209": 0.08, "O73": 0.07}}]}, "top": {"iao_charges": {"H271": 0.05, "H272": -0.05, "Al181": 1.26, "Ga5": 1.03, "In32": 0.68}, "localised orbitals over the valence edge of amorphous In₃GaZn₂O₈": [{"eV": 2.1, "spin": "both", "filling": 1.0, "largest_shares": {"In32": 0.25, "H271": 0.15, "H272": 0.1, "O209": 0.07}}]}, "end": {"iao_charges": {"H271": -0.2, "H272": -0.24, "Al181": 1.08, "Ga5": 1.01, "In32": 1.13}, "localised orbitals over the valence edge of amorphous In₃GaZn₂O₈": [{"eV": 0.27, "spin": "both", "filling": 1.0, "largest_shares": {"H272": 0.25, "H271": 0.2, "O73": 0.09, "O114": 0.08}}]}}, "ends_in_HSE06": {"start": [{"atom": "H271", "bonds_angstrom": {"H272": 0.745}}, {"atom": "H272", "bonds_angstrom": {"H271": 0.745}}, {"atom": "Al181", "bonds_angstrom": {"O114": 1.759, "O208": 1.775, "O194": 1.809, "In32": 2.898}, "bond_angles_degrees": [87.4, 101.2, 102.5, 109.2, 125.8, 125.8]}, {"atom": "Ga5", "bonds_angstrom": {"O257": 1.848, "O121": 1.852, "O96": 1.896, "O89": 1.929}, "bond_angles_degrees": [77.3, 105.1, 106.2, 113.1, 123.9, 125.3]}, {"atom": "In32", "bonds_angstrom": {"O256": 2.232, "O209": 2.287, "O109": 2.348, "O80": 2.427, "O257": 2.474, "Al181": 2.898}}], "end": [{"atom": "H271", "bonds_angstrom": {"In32": 1.848, "Ga5": 1.858}, "bond_angles_degrees": [115.8]}, {"atom": "H272", "bonds_angstrom": {"Al181": 1.583}}, {"atom": "Al181", "bonds_angstrom": {"H272": 1.583, "O114": 1.756, "O208": 1.788, "O194": 1.818}, "bond_angles_degrees": [101.5, 102.8, 108.6, 108.7, 113.2, 121.6]}, {"atom": "Ga5", "bonds_angstrom": {"H271": 1.858, "O121": 1.909, "O257": 1.909, "O89": 1.919, "O96": 1.98}}, {"atom": "In32", "bonds_angstrom": {"H271": 1.848, "O256": 2.117, "O80": 2.139, "O209": 2.177, "O109": 2.304, "O257": 2.414}}]}, "near_atoms_in_HSE06_angstrom": {"start": {"H272": [0.36, 0.6, 1.32], "H271": [0.17, -0.07, 1.04], "Al181": [-0.32, 0.39, -1.45], "O114": [0.83, 1.61, -0.93], "O121": [-0.1, -2.18, 1.52], "O194": [0.76, -0.79, -2.27], "In28": [2.68, 1.23, -0.07], "O76": [2.84, -0.4, 1.23], "O208": [-1.28, 1.26, -2.67], "In32": [-2.82, -0.23, -0.12], "Ga5": [-0.93, -3.0, 0.08], "Zn48": [1.84, -2.15, 1.55], "O231": [-0.62, 1.14, 3.36], "O89": [-0.12, -3.34, -1.64], "O65": [-0.81, 3.16, 1.36], "O256": [-2.63, -0.6, 2.07], "In34": [-0.33, -0.93, 3.48], "Al160": [-0.22, -2.13, -2.95], "O73": [-1.75, -1.4, -2.97], "O77": [2.14, 2.6, 1.47], "Zn46": [0.22, 3.34, -0.28], "In35": [-2.4, 1.64, 2.49], "Al177": [2.43, -0.5, -2.82], "O109": [-3.44, 1.88, 0.7], "Al166": [-2.6, 0.08, -3.12], "O257": [-2.73, -2.67, 0.31], "In22": [0.58, 2.85, 3.11], "Al185": [-1.32, 2.98, -3.02], "O209": [-3.92, 0.35, -2.04], "O136": [-1.54, 3.85, -1.49], "Zn58": [-2.6, -2.67, 2.33], "In9": [1.67, -4.41, -0.77], "O96": [-0.74, -4.88, 0.08], "In26": [4.48, -1.81, 0.26], "O80": [-5.25, -0.17, -0.02], "O118": [-2.68, -4.49, -1.99], "Al148": [5.32, 0.56, -1.7], "Zn49": [-5.36, 1.71, 0.84], "O128": [2.52, 5.35, 0.61], "Al143": [-1.02, -5.36, -1.71], "O88": [5.16, 3.95, 1.47], "O198": [5.39, -3.87, 1.15], "Ga16": [-4.38, 4.7, 2.36]}, "top, those over 0.1 Å from the start": {"H272": [0.0, 0.0, 0.0], "H271": [-0.87, -0.14, -0.13], "Al181": [0.08, 0.71, -1.59], "O114": [1.13, 1.95, -1.04], "O194": [0.86, -0.62, -2.43], "In28": [2.78, 1.22, -0.05], "O208": [-1.26, 1.31, -2.51], "In32": [-3.09, -0.34, -0.11], "Ga5": [-1.04, -2.93, 0.06], "O231": [-0.59, 1.08, 3.13], "O89": [-0.06, -3.06, -1.55], "O65": [-0.64, 3.24, 1.24], "O256": [-2.59, -0.76, 2.29], "In34": [-0.47, -1.0, 3.39], "Al160": [-0.17, -2.0, -2.95], "Zn46": [0.91, 3.66, 0.05], "In35": [-2.48, 1.52, 2.53], "Al177": [2.56, -0.41, -2.94], "O257": [-2.86, -2.81, 0.41], "O136": [-1.65, 3.89, -1.55], "Zn58": [-2.71, -2.81, 2.37], "In9": [1.58, -4.29, -0.83], "Zn49": [-5.39, 1.83, 0.86], "O128": [2.3, 5.26, 0.52], "O198": [5.29, -4.0, 1.18]}, "end, those over 0.1 Å from the start": {"H272": [-0.2, 0.26, 0.13], "H271": [-1.67, -1.1, -0.69], "Al181": [0.05, 0.72, -1.37], "O114": [1.18, 2.04, -1.15], "O121": [-0.25, -2.15, 1.55], "O194": [0.84, -0.57, -2.39], "O76": [2.73, -0.37, 1.2], "O208": [-1.29, 1.28, -2.41], "In32": [-3.26, -0.45, -0.02], "Ga5": [-1.13, -2.75, -0.04], "Zn48": [1.68, -2.15, 1.59], "O231": [-0.66, 1.08, 3.16], "O89": [-0.09, -3.06, -1.62], "O65": [-0.68, 3.27, 1.23], "O256": [-2.79, -0.64, 2.03], "Al160": [-0.14, -1.95, -2.99], "O73": [-1.71, -1.37, -3.2], "Zn46": [0.86, 3.66, 0.01], "In35": [-2.52, 1.57, 2.48], "Al177": [2.52, -0.38, -2.9], "O109": [-3.42, 1.76, 0.62], "O257": [-2.98, -2.81, 0.42], "In22": [0.49, 2.83, 3.04], "O209": [-3.9, 0.26, -1.98], "O136": [-1.64, 3.92, -1.57], "Zn58": [-2.68, -2.78, 2.36], "In9": [1.51, -4.28, -0.84], "O96": [-0.79, -4.7, -0.01], "In26": [4.27, -1.65, 0.16], "O80": [-5.37, -0.07, 0.02], "Zn49": [-5.36, 1.91, 0.86], "O128": [2.25, 5.24, 0.49], "O88": [5.09, 3.77, 1.53], "O198": [5.47, -4.5, 1.37], "Ga16": [-4.48, 4.78, 2.3]}}, "run_times": ["r²SCAN relaxation in our DFT code (270 atoms): 64 s on 16 vCPUs (AMD EPYC).", "r²SCAN single point with a search for lower states in our DFT code, 6 runs (269 to 271 atoms): 129 to 785 s each on 16 vCPUs (AMD EPYC).", "sketches of the reaction's routes from a model of springs: 6 s on 2 vCPUs (AMD EPYC).", "searches for saddles and their ends with a learned potential, and not DFT (271 atoms): 41 s on one shared H100.", "r²SCAN single point in our DFT code, 2 runs (271 atoms): 63 to 69 s each on 16 vCPUs (AMD EPYC).", "r²SCAN relaxation of a reaction's end in our DFT code, 5 runs (269 to 271 atoms): 155 to 238 s each on 16 vCPUs (AMD EPYC).", "r²SCAN elastic band in our DFT code (271 atoms): 1,776 s on 16 vCPUs (AMD EPYC).", "HSE06 relaxation in our DFT code (270 atoms): 32 s on one H200.", "HSE06 single point with a search for lower states in our DFT code (270 atoms): 598 s on 32 vCPUs (AMD EPYC).", "HSE06 relaxation of a reaction's end in our DFT code, 3 runs (269 to 271 atoms): 24 to 32 s each on one H200.", "HSE06 elastic band in our DFT code (271 atoms): 290 s on one H200.", "HSE06 single point with a search for lower states in our DFT code, 5 runs (269 to 271 atoms): 34 to 57 s each on one H200.", "HISS single point with a search for lower states in our DFT code, 4 runs (269 to 271 atoms): 55 to 69 s each on one H200.", "HISS single point with a search for lower states in our DFT code (270 atoms): 909 s on 32 vCPUs (Intel Xeon).", "HISS single point with a search for lower states in our DFT code (271 atoms): 108 s on one H100.", "RPBE single point with a search for lower states in our DFT code, 6 runs (269 to 271 atoms): 121 to 503 s each on 16 vCPUs (AMD EPYC, Intel Xeon).", "r²SCAN+rVV10 single point with a search for lower states in our DFT code, 6 runs (269 to 271 atoms): 184 to 741 s each on 16 vCPUs (AMD EPYC, Intel Xeon).", "r²SCAN displacements of hydrogen in our DFT code, 3 runs (271 atoms): 446 to 531 s each on 16 vCPUs (AMD EPYC)."]}